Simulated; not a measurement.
{"step": "Si–Si + H₂ → Si–H + H–Si", "site": "a vacancy of O", "place": "5.4 Å into the amorphous SiO₂ from interface 1, relaxed Si₀.₂₅Ge₀.₇₅(001) under SiO₂", "stack": "SiO₂ on relaxed Si₀.₂₅Ge₀.₇₅(001)", "series": ["the step Si–Si + H₂ → Si–H + H–Si, at the O vacancy of amorphous SiO₂ in a stack of SiO₂ on relaxed Si₀.₂₅Ge₀.₇₅(001), by its depth at interface 1, relaxed Si₀.₂₅Ge₀.₇₅(001) under SiO₂"], "model": "The clean cell has 212 atoms and is 11.2 × 11.2 Å in the plane. It repeats 18 Å of Si₀.₂₅Ge₀.₇₅ and 12 Å of amorphous SiO₂, with no vacuum. In the plane the Si₀.₂₅Ge₀.₇₅ has r²SCAN's lattice constant (a = 5.611 Å). The alloy is ordered, but its atoms that bond to the film's anions are all Si, and those that bear H are Ge. Its band edges are those of a 16-atom cell of another order, which in r²SCAN lay within 0.06 eV (about 10% of the gap) of the mean of six random 64-atom ones. The film is one small, fully bonded network of about 2.2 g/cm³, which stands in for the glass. The channel's atoms with one, two and three bonds to O number 5, 2 and 1 at interface 1, and 4, 3 and 2 at interface 2. The cell has the bonds of a model of SiO₂ on relaxed Si₀.₅Ge₀.₅(001). That is one of 48 networks that were annealed by switching bonds under a model of springs, with four H atoms on chosen sorts of site. The learned potential PET-MAD relaxed the lowest, and r²SCAN chose among eight for a low energy, a clean gap, a small field in the channel and a usual density. The cell was aged until 47 anneals and pushes with PET-MAD proposed nothing that r²SCAN put 0.01 eV lower. r²SCAN then relaxed its atoms and its period. A real interface has many local structures, and this is only one. The alloy's order has two planes of pure Ge and two of half Ge in turn, which a trend with depth will follow.", "method": "Plane-wave PAW DFT in our DFT code, with waves that fade out about a cutoff of 510 eV and end at 561, the one k-point (¼, ¼, ¼) and 0.01 eV of Gaussian smearing. A model of springs sketched routes for this step, with its possible partners and the sides from which they meet. A learned potential followed those, and proposed 3 routes. The meta-GGA r²SCAN took a single point at each one's top, and relaxed the ends of the lowest 2, with all atoms free in a fixed lattice. It ran a climbing-image nudged elastic band of five inner images on 1 of them. The screened hybrid HSE06 then relaxed that route's ends and band again. The values in the double range-separated hybrid HISS are single points on HSE06's structures. The values in r²SCAN+rVV10 and the GGA RPBE are single points on r²SCAN's structures. The periodic images of each stage's fitted dipole are removed by this study's own model of layered dielectrics. Every functional's start, top and end were solved with a search for lower electronic states. This is one step at one site of one model, and another mechanism can be lower. The energies have no vibrations, tunnelling or temperature.", "known_errors": "Against 10 measured activation energies of H₂'s reaction with dangling bonds and of the H's loss, with zero-point terms, HSE06 was 0.35 eV off on average (16% of their size). That missed our marks, but beat predicting no change between like cases. The others' mean misses were: HISS 0.36 eV (17%), r²SCAN 0.39 eV (18%). At the Si and Ge of a channel, its barriers counted from H₂ in the gas were on average 0.33 eV too low (21%), and its energies to free an H atom 0.48 eV too high (18%). Some of the measured barriers count from H₂ dissolved in the oxide, which could move that first error by 0.1 eV (6%) either way. Those are all in Si, SiGe, SiC or SiO₂, and no other material's, passivant's or step's energy was checked. In 162 cases drawn at random, a wider search from another seed found a top over 0.1 eV lower in r²SCAN for 11, by up to 1.05 eV (65% of its barrier). In 124 cases, VASP's r²SCAN barrier on the same structures differed by 0.01 eV on average (0.9%). A site alone was relaxed once from the clean stack's structure, with no search for lower forms. ", "notes": ["In r²SCAN an atom over 5 Å away moves by over 0.4 Å between the ends, so the energies may include a change in the stack itself."], "conventions": "The reaction energy is the end's less the start's. Each is this route's own local minimum, with the reactants or the products side by side, and their lowest form can lie well under it. Atoms keep their numbers in the clean stack, but for added ones and the site's own H, which follow those, and z runs across the layers. Each near atom is given in one periodic image, so a bond may cross the cell's edge. An IAO charge is an atom's charge in our DFT code's intrinsic atomic orbitals.", "bonds_in_HSE06": {"broken": ["Si134–Si135", "H213–H214"], "formed": ["Si134–H214", "Si135–H213"]}, "barrier_eV": {"HSE06": 2.18, "HISS": 2.34, "r²SCAN": 2.14, "r²SCAN+rVV10": 2.14, "RPBE": 2.11}, "reverse_barrier_eV": {"HSE06": 3.28, "HISS": 3.58, "r²SCAN": 3.2, "r²SCAN+rVV10": 3.18, "RPBE": 2.99}, "reaction_energy_eV": {"HSE06": -1.1, "HISS": -1.23, "r²SCAN": -1.06, "r²SCAN+rVV10": -1.04, "RPBE": -0.88}, "eV over the neutral site alone and H₂ in the gas": {"start": {"HSE06": 0.22, "HISS": 0.17, "r²SCAN": 0.16, "r²SCAN+rVV10": 0.06, "RPBE": 0.49}, "top": {"HSE06": 2.41, "HISS": 2.51, "r²SCAN": 2.3, "r²SCAN+rVV10": 2.21, "RPBE": 2.6}, "end": {"HSE06": -0.87, "HISS": -1.07, "r²SCAN": -0.91, "r²SCAN+rVV10": -0.97, "RPBE": -0.39}}, "agreement_of_the_functionals": {"spread_of_the_barrier": "0.23 eV, or 11% of HSE06's barrier", "all_give_the_reaction_energy_one_sign": true}, "paths": {"HSE06": {"distance_along_it_angstrom": [0.0, 1.03, 2.04, 3.06, 4.12, 5.59, 6.9], "uncorrected_energy_eV": [0.0, 0.08, 0.31, 0.83, 2.18, -0.87, -1.1], "lengths_angstrom": {"Si134–Si135": [2.52, 2.52, 2.55, 2.66, 2.98, 3.66, 3.89], "Si134–H214": [3.35, 2.91, 2.64, 2.33, 1.7, 1.46, 1.46], "Si135–H213": [3.05, 3.08, 2.96, 2.57, 2.08, 1.44, 1.44], "H213–H214": [0.74, 0.74, 0.74, 0.75, 0.99, 1.78, 1.86]}}, "r²SCAN": {"distance_along_it_angstrom": [0.0, 0.3, 2.49, 3.77, 4.84, 5.82, 6.77], "uncorrected_energy_eV": [0.0, 0.01, 0.66, 2.14, -0.42, -0.99, -1.06], "lengths_angstrom": {"Si134–Si135": [2.52, 2.52, 2.63, 2.98, 3.44, 3.79, 3.9], "Si134–H214": [3.35, 3.2, 2.48, 1.72, 1.48, 1.46, 1.46], "Si135–H213": [3.04, 3.07, 2.67, 2.09, 1.45, 1.44, 1.44], "H213–H214": [0.74, 0.74, 0.74, 0.99, 1.71, 1.85, 1.88]}}}, "hydrogen's_vibrations_in_r²SCAN": {"moving_atoms_with_all_others_held": ["H213", "H214"], "harmonic_modes_per_cm": {"start": [260, 291, 327, 386, 462, 4453], "top": ["1166i", 590, 1100, 1130, 1757, 1868], "end": [789, 823, 835, 943, 2306, 2436], "H₂ in the gas": [4437]}, "zero_point_energy_to_add_eV": {"barrier": {"H": 0.016, "D": 0.012}, "top_over_H₂_in_the_gas": {"H": 0.12, "D": 0.09}, "reverse_barrier": {"H": -0.105, "D": -0.074}, "reaction_energy": {"H": 0.121, "D": 0.086}}}, "rates": {"about": "Estimates as (kT/h) exp(−barrier/kT), with any zero-point term above, and with no entropy or tunnelling. They are for atoms that already lie as at that end, so the supply of a reactant isn't in them. A barrier under 0.15 eV has none, nor has a path with no top between its ends, or an end that is held or that lies over a dip. The isotope ratio is from the harmonic partition functions of the modes above. An error of 0.1 eV is a factor of 18 at 125 °C, and of 6 at 400 °C.", "forward at 125 °C": {"log10_per_second": {"HSE06": -14.9, "HISS": -16.9, "r²SCAN": -14.4, "r²SCAN+rVV10": -14.4, "RPBE": -14.0}, "spread_in_decades": 2.9, "rate_over_that_with_D_for_every_moving_H": 1.9}, "forward at 400 °C": {"log10_per_second": {"HSE06": -3.3, "HISS": -4.5, "r²SCAN": -3.0, "r²SCAN+rVV10": -3.0, "RPBE": -2.8}, "spread_in_decades": 1.7, "rate_over_that_with_D_for_every_moving_H": 1.9}, "reverse at 125 °C": {"log10_per_second": {"HSE06": -27.3, "HISS": -31.1, "r²SCAN": -26.3, "r²SCAN+rVV10": -26.0, "RPBE": -23.6}, "spread_in_decades": 7.5, "rate_over_that_with_D_for_every_moving_H": 2.6}, "reverse at 400 °C": {"log10_per_second": {"HSE06": -10.6, "HISS": -12.9, "r²SCAN": -10.0, "r²SCAN+rVV10": -9.9, "RPBE": -8.5}, "spread_in_decades": 4.4, "rate_over_that_with_D_for_every_moving_H": 1.9}}, "electrons_in_HSE06": {"gap of Si₀.₂₅Ge₀.₇₅, eV": 0.83, "start": {"iao_charges": {"H213": -0.02, "H214": 0.01, "Si134": 1.41, "Si135": 1.4}}, "top": {"iao_charges": {"H213": 0.05, "H214": -0.1, "Si134": 1.59, "Si135": 1.27}, "localised orbitals over the valence edge of Si₀.₂₅Ge₀.₇₅": [{"eV": -1.79, "spin": "both", "filling": 1.0, "largest_shares": {"Si135": 0.25, "H214": 0.21, "H213": 0.18, "O197": 0.07}}]}, "end": {"iao_charges": {"H213": -0.19, "H214": -0.18, "Si134": 1.57, "Si135": 1.6}}}, "ends_in_HSE06": {"start": [{"atom": "H213", "bonds_angstrom": {"H214": 0.74}}, {"atom": "H214", "bonds_angstrom": {"H213": 0.74}}, {"atom": "Si134", "bonds_angstrom": {"O174": 1.629, "O184": 1.629, "O190": 1.639, "Si135": 2.515}, "bond_angles_degrees": [103.4, 104.6, 106.7, 107.5, 116.5, 117.0]}, {"atom": "Si135", "bonds_angstrom": {"O160": 1.618, "O197": 1.633, "O149": 1.641, "Si134": 2.515}, "bond_angles_degrees": [104.9, 105.4, 106.1, 106.4, 109.8, 123.2]}], "end": [{"atom": "H213", "bonds_angstrom": {"Si135": 1.444}}, {"atom": "H214", "bonds_angstrom": {"Si134": 1.459}}, {"atom": "Si134", "bonds_angstrom": {"H214": 1.459, "O190": 1.61, "O184": 1.621, "O174": 1.623}, "bond_angles_degrees": [105.5, 106.3, 106.8, 111.6, 112.1, 114.4]}, {"atom": "Si135", "bonds_angstrom": {"H213": 1.444, "O160": 1.605, "O149": 1.612, "O197": 1.615}, "bond_angles_degrees": [106.8, 107.8, 109.1, 109.8, 111.3, 112.1]}]}, "near_atoms_in_HSE06_angstrom": {"start": {"H214": [0.69, 1.04, 1.46], "H213": [1.36, 0.8, 1.23], "Si134": [-0.39, -1.68, -0.16], "O184": [-1.26, -0.45, 0.45], "O190": [-0.32, -1.47, -1.78], "O203": [2.13, 1.38, -1.11], "Si129": [-2.51, 0.53, 0.15], "O196": [-2.19, 1.41, -1.15], "Si135": [1.77, -2.21, 1.02], "O152": [-2.73, 1.45, 1.43], "O174": [-1.33, -2.98, 0.13], "O198": [-0.14, 2.95, -1.22], "Si132": [1.47, 2.87, -0.99], "O149": [2.57, -1.13, 1.96], "O185": [2.95, -0.93, -1.98], "O173": [-0.63, 2.27, 2.78], "O181": [1.92, 3.43, 0.45], "Si113": [-0.76, -1.84, -3.29], "O197": [2.88, -2.72, -0.07], "Si114": [3.09, -2.5, -1.65], "O160": [1.45, -3.48, 1.97], "Si130": [-2.3, -3.51, 1.31], "O188": [1.86, -3.25, -2.33], "O166": [-1.51, -3.37, 2.7], "O209": [-2.37, -1.94, -3.43], "O176": [-3.68, -2.67, 1.46], "O177": [1.66, 1.98, 4.05], "Si122": [0.17, 2.55, 4.17], "Si125": [3.84, -0.92, 2.97], "O210": [3.89, 0.65, 3.39], "Si137": [1.94, -4.59, 3.03], "O206": [5.37, -4.11, 1.42]}, "top, those over 0.1 Å from the start": {"H214": [0.0, 0.0, 0.0], "H213": [0.55, -0.72, 0.39], "Si134": [-0.71, -1.52, -0.27], "O184": [-2.12, -0.8, 0.1], "O203": [1.9, 1.34, -1.21], "Si129": [-2.83, 0.63, 0.07], "O196": [-2.27, 1.43, -1.21], "Si135": [1.85, -2.17, 1.1], "O152": [-2.48, 1.38, 1.42], "O174": [-1.14, -3.01, 0.21], "O198": [-0.22, 3.01, -1.17], "O149": [2.69, -1.13, 2.07], "O185": [2.73, -0.99, -2.16], "O173": [-0.5, 2.3, 2.79], "O197": [2.94, -2.6, -0.06], "O160": [1.6, -3.51, 1.98], "Si130": [-2.18, -3.55, 1.34], "O188": [1.89, -3.44, -2.26], "O166": [-1.43, -3.4, 2.75], "O176": [-3.6, -2.8, 1.49], "O177": [1.75, 1.92, 4.07], "Si122": [0.27, 2.52, 4.19], "Si125": [3.97, -0.94, 3.05], "O210": [4.03, 0.63, 3.49]}, "end, those over 0.1 Å from the start": {"H214": [-0.41, -0.48, 0.32], "H213": [0.88, -1.66, 0.97], "Si134": [-1.22, -1.39, -0.48], "O184": [-2.72, -0.8, -0.46], "O190": [-0.59, -1.41, -1.96], "O203": [1.78, 1.36, -1.31], "Si129": [-3.08, 0.69, 0.03], "O196": [-2.44, 1.68, -1.05], "Si135": [2.16, -2.27, 1.24], "O152": [-2.47, 0.99, 1.48], "O198": [-0.26, 3.08, -1.15], "Si132": [1.35, 2.9, -1.01], "O149": [2.99, -1.24, 2.16], "O185": [2.68, -0.97, -2.22], "O173": [-0.5, 2.18, 2.71], "O181": [2.01, 3.33, 0.41], "Si113": [-0.88, -1.82, -3.48], "O197": [2.98, -2.57, -0.12], "Si114": [3.02, -2.47, -1.72], "O160": [1.92, -3.68, 1.98], "Si130": [-2.15, -3.52, 1.38], "O188": [1.87, -3.42, -2.29], "O166": [-1.35, -3.18, 2.73], "O209": [-2.48, -1.93, -3.7], "O176": [-3.62, -2.88, 1.51], "O177": [1.77, 1.93, 4.01], "Si122": [0.28, 2.49, 4.1], "Si125": [4.14, -0.99, 3.25], "O210": [4.09, 0.57, 3.67], "Si137": [2.18, -4.78, 3.1], "O206": [5.25, -3.96, 1.4]}}, "other_routes_in_r²SCAN": ["Its end relaxed to quite another structure."], "run_times": ["r²SCAN relaxation in our DFT code (212 atoms): 55 s on 16 vCPUs (AMD EPYC).", "r²SCAN single point with a search for lower states in our DFT code, 5 runs (211 to 213 atoms): 140 to 379 s each on 16 vCPUs (AMD EPYC, AMD EPYC 9755, Intel Xeon 6975P-C).", "sketches of the reaction's routes from a model of springs: 3 s on 2 vCPUs (Intel Xeon).", "searches for saddles and their ends with a learned potential, and not DFT (213 atoms): 67 s on one shared H100.", "r²SCAN single point in our DFT code, 3 runs (213 atoms): 48 to 99 s each on 16 vCPUs (AMD EPYC, Intel Xeon Platinum 8488C).", "r²SCAN relaxation of a reaction's end in our DFT code, 5 runs (211 to 213 atoms): 81 to 183 s each on 16 vCPUs (AMD EPYC, Intel Xeon).", "r²SCAN elastic band in our DFT code (213 atoms): 1,233 s on 16 vCPUs (AMD EPYC).", "HSE06 relaxation in our DFT code (212 atoms): 328 s on 16 vCPUs (AMD EPYC).", "HSE06 single point with a search for lower states in our DFT code (212 atoms): 38 s on one H200.", "HSE06 relaxation of a reaction's end in our DFT code, 3 runs (211 to 213 atoms): 439 to 718 s each on 16 vCPUs (Intel Xeon, Intel Xeon 6975P-C).", "HSE06 elastic band in our DFT code (213 atoms): 5,624 s on 32 vCPUs (Intel Xeon).", "HSE06 single point with a search for lower states in our DFT code, 4 runs (211 to 213 atoms): 568 to 1,534 s each on 32 vCPUs (AMD EPYC, Intel Xeon).", "HISS single point with a search for lower states in our DFT code, 4 runs (211 to 213 atoms): 734 to 1,536 s each on 32 vCPUs (AMD EPYC, Intel Xeon).", "HISS single point with a search for lower states in our DFT code (212 atoms): 64 s on one H100.", "RPBE single point with a search for lower states in our DFT code, 5 runs (211 to 213 atoms): 89 to 285 s each on 16 vCPUs (AMD EPYC, Intel Xeon, Intel Xeon 6975P-C).", "r²SCAN+rVV10 single point with a search for lower states in our DFT code, 5 runs (211 to 213 atoms): 110 to 271 s each on 16 vCPUs (AMD EPYC, Intel Xeon).", "r²SCAN displacements of hydrogen in our DFT code, 3 runs (213 atoms): 412 to 595 s each on 16 vCPUs (AMD EPYC)."]}